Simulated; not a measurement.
{"subject": "Diffusion of H as an interstitial along the coincidence interface of C54 TiSi2(001) with N-terminated TiN(111)", "series": ["Interstitials diffusing along the coincidence interface of C54 TiSi2(001) with N-terminated TiN(111), in which the moving element changes", "Diffusion of H as an interstitial along interfaces of TiSi2 (C54), in which the liner or cap changes"], "method": "Plane-wave PAW r²SCAN, at a cutoff of 510 eV, with no spin–orbit coupling, zero-point energy, tunnelling or entropy. The periodic cell has 253 sites and one defect, 12.6 Å from its images. Its size is fixed, as are the atoms at its second interface, 11.9 Å away through the TiSi2 and 9.1 Å on the other side. The perfect crystal's cell has 96 sites, and meshes that are about as dense. A learned potential proposed the defect's forms and the hops between them, some of several atoms at once, from 4.5 Å into the TiSi2, where heights are negative, to 1.0 Å beyond the interface. The guest wasn't tried on the sites of the TiN or inside that, where it may lie lower. An optimiser of ours then relaxed on r²SCAN's forces the forms that might be lowest, and the forms and saddles of the lowest routes, aiming at 0.03 eV/Å, on 4 k-points and with a Gaussian smearing of 0.25 eV. Those runs had no spin. For some lesser hop it found only a path that stays under the route's top, and no saddle. Hops in which atoms pass from site to site in a ring round the cell, or that take an antisite about half its width from the rest of the defect, were left out. Each relaxed hop was traced from end to end, in steps that move no atom by more than about 0.7 Å, so a short one may have no points but its ends and its top. No frequencies were calculated. Each energy is a single point on 21 k-points, with a search for lower electronic states, extrapolated from a smearing of 0.15 eV. There the program solves a few k-points and interpolates to the rest, and the search's trials take a coarser mesh. The other methods are such single points on r²SCAN's deciding structures, on 21 k-points, scaled to their own volume of TiSi2: PBEsol (480 eV, lengths × 0.996) and RPBE (480 eV, lengths × 1.0114). Lengths, charges and moments are r²SCAN's. A route is a chain of hops that carries H on without end, at least partly along the named direction, and its migration barrier is its highest point over that defect's lowest form. Each migration barrier counts from the lowest state in its own cell, so where the interface binds the mover it can have a higher one than the crystal and still carry more.", "known_errors": "In random cases without a gap, a second search, twice as hard and on another potential, changed the easiest direction's value by 0.03 eV on average (2% of the mean value), and by over 0.1 eV in 4 of 32, and the other direction's by 0.02 eV on average (1% of the mean value), and by over 0.1 eV in 3 of 32. In tests, mostly of metals' grain boundaries, a new search in a cell of about twice the area changed the easiest direction's value by 0.15 eV on average (8% of the mean value), and by over 0.1 eV in 7 of 12, and the other direction's by 0.13 eV on average (6% of the mean value), and by over 0.1 eV in 3 of 11. One ordered boundary or interface at 0 K isn't a real one, which is more disordered and has many routes.", "lab_check": "This sort missed its lab check, of activation energies along wires' interfaces. Differences between liners or caps were off by 0.39 eV, or 128% of their measured size. Real liners and caps are often amorphous, and ours are crystals.", "clean_interface": {"method": "r²SCAN", "surface_cells_of_wire_and_partner": [7, 19], "angle_between_their_shortest_lattice_vectors_deg": 4.2, "wire_strain_percent": 0, "partner_principal_strains_percent": [-3.1, -3.6], "wire_thickness_A": 11.9, "partner_thickness_A": 9.1, "wire_atoms_in_a_full_layer": 21, "wire_atoms_added_at_the_interface": -6, "wires_outer_layers": [{"atoms": 15, "spacing_from_the_partners_first_layer_A": 1.25}], "pairs_across_the_interface": {"Si-N": {"shortest_A": 1.71, "within_2.18_A": {"pairs_per_nm2": 8.7, "mean_A": 1.79}}, "Si-Ti": {"shortest_A": 2.63, "within_3.25_A": {"pairs_per_nm2": 7.3, "mean_A": 2.9}}, "Ti-N": {"shortest_A": 1.96, "within_2.77_A": {"pairs_per_nm2": 17.4, "mean_A": 2.04}}, "Ti-Ti": {"shortest_A": 2.81, "within_3.84_A": {"pairs_per_nm2": 17.4, "mean_A": 2.94}}}, "work_of_parting_one_layer_within_the_wire_J_m2": 2.88, "doubts": ["Some of these results are doubtful; see the notes after them."], "found_by": "learned potentials' searches over translations and the number of the wire's formula units, with the lowest forms relaxed in r²SCAN. The orientation and termination were chosen, and the interface was kept sharp.", "antisites": "The clean interface already has Ti on a site of the crystal's Si (0.5 Å from the plane) and Si on sites of the crystal's Ti (2.7 to 3.0 Å from the plane). Sites here are named by their atoms in the clean cell. So a guest or vacancy in such an atom's place is really on the other sublattice, and its binding includes that antisite's removal, while the other element in its place restores the crystal's order.", "notes_on_the_results": {"doubts": ["At this strain the bare N-terminated face is metastable. "]}}, "doubts": ["Some of these results are doubtful; see the notes after them."], "in_the_perfect_crystal": [{"defect": "H as an interstitial", "searched": {"PET-MAD": {"starts": 29, "forms": 3, "paths": 83}, "r²SCAN": {"forms": 1, "paths": 2, "further_tops_looked_at": 7}}, "forms": [{"form": "A", "H": {"neighbours_A": {"Si": [1.79, 1.83], "Ti": [1.82, 1.85]}, "next_atom_beyond_those_A": 2.47, "Voronoi_volume_A3": 8.0, "Bader_charge_e": -0.68}, "over_the_lowest_form_eV": {"r²SCAN": 0.0}}], "main_hops": [{"hop": 1, "between_forms": ["A", "A"], "atoms_that_move_A": [["H", 1.82]], "H_at_the_top": {"neighbours_A": {"Si": [1.63], "Ti": [1.76, 1.77]}, "next_atom_beyond_those_A": 2.23, "Voronoi_volume_A3": 8.4, "Bader_charge_e": -0.74}, "top_over_its_two_ends_eV": {"r²SCAN": [0.19, 0.19]}, "top_over_the_lowest_form_eV": {"r²SCAN": 0.19}}, {"hop": 2, "between_forms": ["A", "A"], "atoms_that_move_A": [["H", 2.91]], "H_at_the_top": {"neighbours_A": {"Si": [1.67, 1.67], "Ti": [1.79]}, "next_atom_beyond_those_A": 2.38, "Voronoi_volume_A3": 8.5, "Bader_charge_e": -0.86}, "top_over_its_two_ends_eV": {"r²SCAN": [0.39, 0.39]}, "top_over_the_lowest_form_eV": {"r²SCAN": 0.39}}], "lowest_route_in_any_direction": {"hops_in_a_repeat": 4, "repeat_A": 4.75, "highest_hop": 2, "migration_barrier_eV": {"r²SCAN": 0.39, "PBEsol": 0.44, "RPBE": 0.38}}}], "at_the_interface": [{"defect": "H as an interstitial", "searched": {"PET-MAD": {"starts": 224, "forms": 108, "paths": 800}, "r²SCAN": {"forms": 21, "paths": 8, "further_tops_looked_at": 27}}, "forms": [{"form": "A", "H": {"height_A": -1.37, "neighbours_A": {"Ti": [1.86, 1.88, 1.89]}, "next_atom_beyond_those_A": 2.23, "Voronoi_volume_A3": 9.7, "Bader_charge_e": -0.6}, "atoms_between_sites": ["H", "Si", "Si"], "host_atoms_well_off_their_sites": 1, "over_the_lowest_form_eV": {"r²SCAN": 0.0}}, {"form": "B", "H": {"height_A": -1.3, "neighbours_A": {"Ti": [1.81, 1.96], "Si": [1.85, 2.07]}, "next_atom_beyond_those_A": 2.48, "Voronoi_volume_A3": 9.9, "Bader_charge_e": -0.54}, "over_the_lowest_form_eV": {"r²SCAN": 0.08}}, {"form": "C", "H": {"height_A": -1.31, "neighbours_A": {"Si": [1.55], "Ti": [1.88]}, "next_atom_beyond_those_A": 2.34, "Voronoi_volume_A3": 11.1, "Bader_charge_e": -0.69}, "over_the_lowest_form_eV": {"r²SCAN": 0.09}}, {"form": "D", "H": {"height_A": -1.21, "neighbours_A": {"Si": [1.71], "Ti": [1.89, 2.0]}, "next_atom_beyond_those_A": 2.42, "Voronoi_volume_A3": 9.6, "Bader_charge_e": -0.64}, "atoms_between_sites": ["H", "Si"], "host_atoms_well_off_their_sites": 1, "over_the_lowest_form_eV": {"r²SCAN": 0.14}}, {"form": "E", "H": {"height_A": -1.2, "neighbours_A": {"Ti": [1.74, 1.82], "Si": [1.95]}, "next_atom_beyond_those_A": 2.26, "Voronoi_volume_A3": 8.8, "Bader_charge_e": -0.56}, "over_the_lowest_form_eV": {"r²SCAN": 0.2}}, {"form": "F", "H": {"height_A": -1.27, "neighbours_A": {"Ti": [1.81, 1.84]}, "next_atom_beyond_those_A": 2.35, "Voronoi_volume_A3": 10.2, "Bader_charge_e": -0.51}, "over_the_lowest_form_eV": {"r²SCAN": 0.22}}, {"form": "G", "H": {"height_A": -1.95, "neighbours_A": {"Si": [1.9, 1.99], "Ti": [1.91, 2.01]}, "next_atom_beyond_those_A": 2.6, "Voronoi_volume_A3": 10.5, "Bader_charge_e": -0.56}, "atoms_between_sites": ["H", "Si"], "host_atoms_well_off_their_sites": 1, "over_the_lowest_form_eV": {"r²SCAN": 0.33}}, {"form": "H", "H": {"height_A": -1.43, "neighbours_A": {"Si": [1.62], "Ti": [1.87, 1.9], "N": [2.17]}, "next_atom_beyond_those_A": 2.48, "Voronoi_volume_A3": 9.6, "Bader_charge_e": -0.74}, "atoms_between_sites": ["H", "Si"], "host_atoms_well_off_their_sites": 1, "over_the_lowest_form_eV": {"r²SCAN": 0.64}}], "main_hops": [{"hop": 1, "between_forms": ["G", "C"], "atoms_that_move_A": [["H", 2.17], ["Si", 1.03]], "H_at_the_top": {"height_A": -2.29, "neighbours_A": {"Ti": [1.88], "Si": [1.94, 1.99, 2.25]}, "next_atom_beyond_those_A": 2.69, "Voronoi_volume_A3": 10.9, "Bader_charge_e": -0.49}, "top": "A saddle that converged only to 0.02 eV/Å.", "top_over_its_two_ends_eV": {"r²SCAN": [0.33, 0.57]}, "top_over_the_lowest_form_eV": {"r²SCAN": 0.66}}, {"hop": 2, "between_forms": ["E", "H"], "atoms_that_move_A": [["H", 1.74]], "H_at_the_top": {"height_A": -1.47, "neighbours_A": {"Si": [1.64], "Ti": [1.83]}, "next_atom_beyond_those_A": 2.11, "Voronoi_volume_A3": 9.6, "Bader_charge_e": -0.72}, "top_over_its_two_ends_eV": {"r²SCAN": [0.47, 0.02]}, "top_over_the_lowest_form_eV": {"r²SCAN": 0.66}}, {"hop": 3, "between_forms": ["D", "H"], "atoms_that_move_A": [["H", 1.45], ["Si", 1.01]], "H_at_the_top": {"height_A": -1.46, "neighbours_A": {"Si": [1.69, 2.07], "Ti": [1.84, 2.19], "N": [2.22]}, "next_atom_beyond_those_A": 2.65, "Voronoi_volume_A3": 9.5, "Bader_charge_e": -0.68}, "top_over_its_two_ends_eV": {"r²SCAN": [0.55, 0.04]}, "top_over_the_lowest_form_eV": {"r²SCAN": 0.69}}, {"hop": 4, "between_forms": ["C", "F"], "atoms_that_move_A": [["H", 2.84]], "H_at_the_top": {"height_A": -1.69, "neighbours_A": {"Si": [1.6], "Ti": [1.85]}, "next_atom_beyond_those_A": 2.37, "Voronoi_volume_A3": 10.9, "Bader_charge_e": -0.74}, "top_over_its_two_ends_eV": {"r²SCAN": [0.67, 0.53]}, "top_over_the_lowest_form_eV": {"r²SCAN": 0.76}}], "lowest_route_along_[110]": {"hops_in_a_repeat": 10, "repeat_A": {"[110]": 9.56, "the normal to [110]": 8.26}, "highest_hop": 4, "migration_barrier_eV": {"r²SCAN": 0.76, "PBEsol": 0.73, "RPBE": 0.71}}, "lowest_route_along_the_normal_to_[110]": {"hops_in_a_repeat": 10, "repeat_A": {"[110]": 9.56, "the normal to [110]": 8.26}, "highest_hop": 4, "migration_barrier_eV": {"r²SCAN": 0.76, "PBEsol": 0.73, "RPBE": 0.71}}}], "result": {"in the perfect crystal": {"migration_barrier_eV": {"r²SCAN": 0.39, "PBEsol": 0.44, "RPBE": 0.38}}, "along [110]": {"migration_barrier_eV": {"r²SCAN": 0.76, "PBEsol": 0.73, "RPBE": 0.71}}, "along the normal to [110]": {"migration_barrier_eV": {"r²SCAN": 0.76, "PBEsol": 0.73, "RPBE": 0.71}}, "segregation_energy_eV_negative_if_bound": {"r²SCAN": -0.46, "PBEsol": -0.38, "RPBE": -0.42}, "easiest_top_over_the_lowest_state_in_the_perfect_crystal_eV": {"r²SCAN": 0.3, "PBEsol": 0.35, "RPBE": 0.29}, "easiest_direction_less_the_perfect_crystal_eV": {"r²SCAN": 0.37, "PBEsol": 0.29, "RPBE": 0.33}, "agreement": "The methods agree on the sign. In r²SCAN, PBEsol and RPBE the migration barrier is higher along the interface. They span 0.08 eV, or 22% of the largest.", "with_the_segregation_energy_counted": {"about": "That difference plus the segregation energy is the change in the activation energy of the flux that this defect carries, while it's dilute and in equilibrium with the perfect crystal. A strongly bound one soon fills its sites, and then gains less. Another defect may carry more.", "easiest_direction_less_the_perfect_crystal_eV": {"r²SCAN": -0.1, "PBEsol": -0.09, "RPBE": -0.09}, "agreement": "The methods agree on the sign. In r²SCAN, PBEsol and RPBE that flux has a lower activation energy along the interface. They span 0.01 eV, or 10% of the largest."}, "log10_rates": {"about": "The common logarithm of (kT/h) exp(−E/kT), per second, with that migration barrier as E. The prefactor is assumed, and entropies and correlation are left out, so it may be off by a few powers of ten. It's for a defect that is already there.", "at_100_C": {"easiest direction": {"r²SCAN": 2.6, "PBEsol": 3.0, "RPBE": 3.3, "spread": 0.7}, "perfect crystal": {"r²SCAN": 7.6, "PBEsol": 6.9, "RPBE": 7.8, "spread": 0.9}}, "at_400_C": {"easiest direction": {"r²SCAN": 7.5, "PBEsol": 7.7, "RPBE": 7.8, "spread": 0.3}, "perfect crystal": {"r²SCAN": 10.2, "PBEsol": 9.9, "RPBE": 10.3, "spread": 0.4}}}}, "structures": {"of": "H as an interstitial, at the interface, relaxed in r²SCAN", "cell_A": [[11.873, 4.1324, 0.0], [2.3153, 12.3972, 0.0], [0.3063, 0.0938, 21.0042]], "interface_at_z_A": 10.5, "symbols": "Ti Si Si Ti Si Si Ti Si Si Ti Si Si Ti Si Si Ti Si Si Ti Si Si Ti Ti Ti Ti Ti Ti Ti Ti Ti Ti Ti Ti Ti Ti Ti Ti Ti Ti Ti N N N N N N N N N N N N N N N N N N N Ti Si Si Ti Si Si Ti Si Si Ti Si Si Ti Si Si Ti Si Si Ti Si Si Ti Si Si Ti Si Si Ti Si Si Ti Si Si Ti Si Si Ti Si Si Ti Si Si Ti Si Si Ti Si Si Ti Si Si Ti Si Si Ti Si Si Ti Si Si Ti Si Si Ti Si Si Ti Si Si Ti Si Si Ti Si Si Ti Si Si Ti Si Si Ti Si Si Ti Si Si Si Si Si Ti Si Ti Si Si Ti Si Si Ti N N N N N N N N N N N N N N N N N N N Ti Ti Ti Ti Ti Ti Ti Ti Ti Ti Ti Ti Ti Ti Ti Ti Ti Ti Ti N N N N N N N N N N N N N N N N N N N Ti Ti Ti Ti Ti Ti Ti Ti Ti Ti Ti Ti Ti Ti Ti Ti Ti Ti Ti N N N N N N N N N N N N N N N N N N N H", "lowest_form_A": [[4.23, 11.3, 19.95], [4.2, 8.62, 19.96], [6.61, 9.92, 20.21], [4.39, 3.0, 20.17], [6.69, 12.44, 19.87], [9.08, 14.27, 20.21], [11.35, 15.36, 20.13], [11.44, 12.15, 20.26], [13.28, 13.7, 20.26], [6.82, 7.1, 20.14], [6.7, 4.38, 20.23], [9.04, 5.6, 20.12], [11.51, 7.2, 20.19], [11.72, 4.64, 20.27], [1.91, 1.94, 20.2], [9.15, 11.1, 19.98], [9.21, 8.44, 20.2], [11.64, 9.76, 20.3], [1.91, 7.1, 20.34], [2.07, 4.32, 20.4], [4.33, 5.83, 20.17], [7.68, 5.34, 17.33], [4.8, 5.54, 17.37], [6.04, 2.95, 17.36], [9.6, 12.75, 17.4], [3.17, 3.13, 17.39], [6.75, 12.92, 17.27], [7.99, 10.31, 17.37], [12.16, 7.48, 17.37], [1.58, 0.71, 17.34], [5.18, 10.5, 17.3], [6.42, 7.93, 17.32], [10.6, 5.1, 17.39], [2.3, 10.74, 17.43], [3.5, 8.15, 17.32], [11.27, 15.13, 17.39], [12.49, 12.51, 17.43], [1.86, 5.76, 17.43], [10.86, 10.11, 17.4], [9.28, 7.72, 17.34], [6.18, 4.61, 18.52], [3.29, 4.79, 19.04], [4.55, 2.16, 18.41], [8.02, 12.06, 18.59], [1.68, 2.34, 18.46], [5.36, 12.19, 18.52], [6.52, 9.55, 18.49], [10.67, 6.75, 18.43], [14.33, 16.49, 18.62], [3.77, 9.73, 18.6], [4.88, 7.18, 19.0], [9.07, 4.48, 18.64], [12.68, 14.26, 18.68], [2.05, 7.41, 18.45], [9.78, 14.42, 18.58], [10.9, 11.84, 18.57], [12.16, 9.11, 18.67], [9.33, 9.39, 18.63], [7.79, 7.01, 18.41], [2.79, 9.04, 1.2], [5.19, 7.69, 1.3], [5.2, 10.54, 1.26], [5.24, 13.22, 1.17], [7.56, 11.78, 1.2], [5.27, 2.23, 1.39], [9.93, 13.17, 1.27], [12.27, 11.74, 1.52], [12.34, 14.64, 1.35], [5.23, 4.96, 1.3], [7.55, 3.52, 1.37], [7.69, 6.33, 1.36], [9.98, 4.92, 1.29], [2.75, 11.75, 1.27], [0.55, 2.24, 1.42], [7.59, 9.03, 1.25], [9.95, 7.63, 1.39], [9.98, 10.4, 1.35], [12.4, 9.06, 1.47], [2.89, 3.57, 1.39], [2.92, 6.3, 1.36], [5.24, 9.08, 3.39], [5.3, 6.35, 3.44], [7.62, 7.65, 3.46], [7.6, 13.16, 3.42], [7.66, 10.46, 3.35], [9.98, 11.76, 3.49], [12.34, 13.21, 3.53], [12.43, 10.46, 3.6], [2.82, 7.67, 3.44], [7.62, 4.92, 3.51], [9.98, 14.58, 3.49], [9.93, 3.53, 3.49], [0.51, 0.76, 3.45], [2.89, 10.43, 3.42], [5.15, 11.82, 3.36], [10.04, 9.03, 3.52], [10.05, 6.32, 3.48], [12.37, 7.63, 3.55], [2.88, 4.93, 3.51], [2.91, 2.17, 3.43], [5.2, 3.53, 3.5], [4.1, 7.04, 5.6], [6.36, 5.57, 5.64], [6.47, 8.4, 5.52], [6.42, 11.13, 5.47], [8.77, 9.78, 5.52], [8.81, 12.54, 5.6], [11.2, 11.05, 5.78], [1.76, 5.57, 5.7], [1.81, 8.43, 5.63], [6.39, 2.85, 5.68], [11.09, 13.84, 5.68], [8.83, 4.23, 5.65], [13.52, 15.2, 5.62], [4.01, 9.72, 5.54], [4.07, 12.49, 5.55], [8.85, 6.96, 5.67], [11.12, 5.42, 5.55], [11.29, 8.42, 5.67], [1.71, 2.8, 5.67], [3.95, 1.28, 5.46], [4.15, 4.38, 5.63], [6.38, 7.03, 7.71], [6.59, 4.43, 7.86], [8.7, 5.52, 7.87], [8.74, 11.05, 7.71], [8.41, 8.53, 7.57], [11.36, 9.59, 8.04], [1.86, 5.81, 9.86], [1.89, 4.06, 7.86], [3.52, 6.11, 7.84], [11.08, 15.25, 7.83], [10.93, 12.57, 7.83], [13.42, 14.0, 7.9], [4.0, 11.16, 7.65], [4.3, 8.55, 7.86], [6.33, 9.79, 7.55], [12.13, 7.58, 9.91], [11.23, 4.14, 7.72], [1.93, 1.39, 8.03], [3.17, 3.09, 9.94], [6.37, 12.22, 7.83], [8.7, 13.78, 7.82], [4.93, 5.54, 9.98], [8.14, 7.08, 9.56], [9.54, 9.34, 9.51], [3.89, 12.25, 9.94], [4.09, 2.63, 7.39], [1.18, 7.25, 7.72], [6.07, 2.96, 9.99], [11.3, 15.18, 10.27], [12.5, 12.62, 9.99], [5.77, 8.2, 9.86], [7.37, 10.87, 9.82], [10.48, 5.14, 9.93], [3.26, 9.73, 9.57], [11.03, 6.79, 7.51], [9.62, 12.69, 9.99], [12.53, 14.23, 11.21], [9.82, 14.42, 11.15], [11.0, 11.83, 11.15], [12.31, 9.16, 11.13], [8.07, 11.92, 11.1], [9.41, 9.38, 11.23], [10.71, 6.76, 11.11], [5.13, 12.21, 11.18], [6.53, 9.56, 10.78], [7.84, 7.0, 11.25], [9.11, 4.31, 11.2], [3.58, 9.8, 11.27], [4.98, 7.26, 11.13], [6.2, 4.6, 11.16], [1.97, 7.45, 11.1], [3.31, 4.86, 11.04], [4.56, 2.22, 11.1], [1.67, 2.51, 11.15], [12.02, 4.21, 11.01], [12.82, 15.82, 12.45], [7.52, 3.7, 12.41], [11.07, 13.44, 12.48], [12.32, 10.83, 12.31], [8.19, 13.67, 12.31], [9.54, 11.06, 12.37], [10.83, 8.42, 12.32], [3.06, 1.51, 12.29], [6.56, 11.32, 12.33], [7.92, 8.66, 12.37], [9.25, 6.04, 12.34], [3.71, 11.48, 12.44], [4.97, 8.88, 12.4], [6.33, 6.23, 12.38], [2.09, 9.06, 12.37], [3.34, 6.54, 12.27], [4.65, 3.93, 12.4], [1.85, 4.15, 12.37], [12.13, 5.86, 12.35], [11.27, 15.12, 13.67], [6.04, 2.94, 13.61], [9.59, 12.72, 13.64], [10.89, 10.1, 13.64], [6.73, 12.95, 13.59], [8.0, 10.33, 13.58], [9.3, 7.72, 13.6], [1.56, 0.77, 13.63], [5.13, 10.54, 13.61], [6.4, 7.94, 13.59], [7.7, 5.33, 13.63], [2.25, 10.73, 13.67], [3.5, 8.14, 13.61], [4.78, 5.56, 13.61], [12.49, 12.49, 13.65], [1.9, 5.79, 13.62], [3.17, 3.16, 13.62], [12.19, 7.52, 13.61], [10.6, 5.12, 13.62], [9.07, 4.38, 14.88], [6.17, 4.6, 14.92], [9.76, 14.39, 14.88], [11.01, 11.78, 14.93], [4.55, 2.23, 14.84], [8.13, 11.97, 14.83], [9.39, 9.39, 14.86], [1.67, 2.44, 14.87], [5.24, 12.2, 14.83], [6.51, 9.59, 14.85], [7.77, 6.98, 14.84], [11.92, 4.16, 14.92], [3.63, 9.83, 14.87], [4.91, 7.2, 14.84], [12.65, 14.16, 14.92], [2.02, 7.4, 14.91], [3.3, 4.83, 14.89], [12.28, 9.17, 14.88], [10.67, 6.77, 14.87], [7.57, 3.65, 16.12], [4.66, 3.88, 16.12], [8.25, 13.67, 16.08], [9.49, 11.06, 16.14], [3.06, 1.49, 16.08], [6.64, 11.25, 16.05], [7.89, 8.65, 16.08], [12.07, 5.83, 16.11], [3.76, 11.46, 16.13], [5.02, 8.85, 16.08], [6.27, 6.25, 16.11], [12.77, 15.82, 16.16], [2.13, 9.08, 16.15], [3.4, 6.47, 16.15], [11.12, 13.45, 16.16], [12.39, 10.83, 16.17], [1.8, 4.1, 16.13], [10.78, 8.46, 16.11], [9.18, 6.05, 16.12], [4.69, 3.88, 9.14]], "top_of_the_easiest_route_A": [[4.23, 11.3, 19.95], [4.2, 8.62, 19.96], [6.61, 9.92, 20.21], [4.39, 3.0, 20.17], [6.69, 12.44, 19.87], [9.08, 14.27, 20.21], [11.35, 15.36, 20.13], [11.44, 12.15, 20.26], [13.28, 13.7, 20.26], [6.82, 7.1, 20.14], [6.7, 4.38, 20.23], [9.04, 5.6, 20.12], [11.51, 7.2, 20.19], [11.72, 4.64, 20.27], [1.91, 1.94, 20.2], [9.15, 11.1, 19.98], [9.21, 8.44, 20.2], [11.64, 9.76, 20.3], [1.91, 7.1, 20.34], [2.07, 4.32, 20.4], [4.33, 5.83, 20.17], [7.68, 5.34, 17.33], [4.8, 5.54, 17.37], [6.04, 2.95, 17.36], [9.6, 12.75, 17.4], [3.17, 3.13, 17.39], [6.75, 12.92, 17.27], [7.99, 10.31, 17.37], [12.16, 7.48, 17.37], [1.58, 0.71, 17.34], [5.18, 10.5, 17.3], [6.42, 7.93, 17.32], [10.6, 5.1, 17.39], [2.3, 10.74, 17.43], [3.5, 8.15, 17.32], [11.27, 15.13, 17.39], [12.49, 12.51, 17.43], [1.86, 5.76, 17.43], [10.86, 10.11, 17.4], [9.28, 7.72, 17.34], [6.18, 4.61, 18.52], [3.29, 4.79, 19.04], [4.55, 2.16, 18.41], [8.02, 12.06, 18.59], [1.68, 2.34, 18.46], [5.36, 12.19, 18.52], [6.52, 9.55, 18.49], [10.67, 6.75, 18.43], [14.33, 16.49, 18.62], [3.77, 9.73, 18.6], [4.88, 7.18, 19.0], [9.07, 4.48, 18.64], [12.68, 14.26, 18.68], [2.05, 7.41, 18.45], [9.78, 14.42, 18.58], [10.9, 11.84, 18.57], [12.16, 9.11, 18.67], [9.33, 9.39, 18.63], [7.79, 7.01, 18.41], [2.79, 9.05, 1.2], [5.19, 7.7, 1.3], [5.21, 10.56, 1.27], [5.24, 13.24, 1.18], [7.55, 11.81, 1.22], [5.27, 2.24, 1.4], [9.94, 13.19, 1.27], [12.28, 11.75, 1.5], [12.34, 14.67, 1.33], [5.22, 4.98, 1.31], [7.55, 3.54, 1.37], [7.68, 6.34, 1.36], [9.97, 4.93, 1.28], [2.75, 11.76, 1.27], [0.55, 2.26, 1.41], [7.58, 9.05, 1.25], [9.94, 7.64, 1.37], [9.97, 10.43, 1.34], [12.39, 9.08, 1.46], [2.88, 3.58, 1.4], [2.92, 6.32, 1.36], [5.23, 9.1, 3.39], [5.26, 6.38, 3.48], [7.6, 7.66, 3.45], [7.55, 13.2, 3.47], [7.64, 10.48, 3.36], [9.96, 11.79, 3.48], [12.31, 13.24, 3.48], [12.4, 10.5, 3.57], [2.81, 7.69, 3.44], [7.59, 4.94, 3.51], [9.96, 14.61, 3.49], [9.91, 3.55, 3.48], [0.51, 0.79, 3.43], [2.89, 10.47, 3.41], [5.16, 11.85, 3.36], [9.99, 9.06, 3.47], [10.01, 6.34, 3.46], [12.3, 7.66, 3.54], [2.84, 4.96, 3.52], [2.9, 2.2, 3.46], [5.17, 3.55, 3.5], [4.02, 7.06, 5.67], [6.32, 5.58, 5.64], [6.46, 8.41, 5.51], [6.43, 11.2, 5.47], [8.77, 9.79, 5.54], [8.82, 12.55, 5.6], [11.18, 11.11, 5.73], [1.57, 5.48, 5.65], [1.81, 8.59, 5.52], [6.38, 2.88, 5.7], [11.12, 13.87, 5.65], [8.8, 4.24, 5.64], [13.52, 15.26, 5.62], [4.03, 9.79, 5.54], [4.08, 12.53, 5.53], [8.84, 6.98, 5.67], [11.09, 5.42, 5.48], [11.2, 8.53, 5.62], [1.61, 2.83, 5.65], [3.95, 1.5, 5.64], [4.03, 4.26, 5.67], [6.34, 7.05, 7.71], [6.62, 4.43, 7.9], [8.76, 5.53, 7.83], [8.76, 11.07, 7.71], [8.43, 8.53, 7.63], [11.47, 10.29, 8.33], [1.89, 5.8, 9.83], [1.72, 3.99, 7.88], [3.79, 5.7, 7.79], [11.12, 15.26, 7.83], [11.05, 12.62, 7.77], [13.45, 14.03, 7.87], [4.02, 11.22, 7.67], [4.28, 8.59, 7.86], [6.33, 9.78, 7.52], [12.12, 7.58, 9.98], [11.24, 4.19, 7.74], [2.36, 1.54, 7.88], [3.18, 3.08, 9.96], [6.42, 12.18, 7.88], [8.83, 13.77, 7.82], [4.99, 5.54, 10.0], [8.08, 7.0, 9.55], [9.62, 9.35, 9.51], [3.9, 12.29, 9.94], [4.65, 2.96, 7.79], [1.79, 7.23, 7.46], [6.11, 2.9, 10.01], [11.33, 15.13, 10.28], [12.58, 12.54, 9.9], [5.75, 8.22, 9.85], [7.4, 10.87, 9.83], [10.48, 5.11, 9.99], [3.25, 9.76, 9.58], [11.21, 6.87, 7.31], [9.68, 12.63, 9.99], [12.55, 14.19, 11.21], [9.84, 14.38, 11.15], [11.03, 11.82, 11.18], [12.33, 9.15, 11.14], [8.1, 11.91, 11.1], [9.41, 9.38, 11.23], [10.7, 6.73, 11.16], [5.14, 12.21, 11.18], [6.54, 9.56, 10.77], [7.85, 6.97, 11.24], [9.12, 4.28, 11.2], [3.6, 9.8, 11.27], [5.0, 7.24, 11.12], [6.23, 4.57, 11.17], [2.01, 7.42, 11.1], [3.35, 4.84, 11.02], [4.58, 2.22, 11.11], [1.68, 2.48, 11.14], [12.02, 4.2, 11.03], [12.83, 15.8, 12.46], [7.54, 3.68, 12.41], [11.1, 13.42, 12.48], [12.34, 10.81, 12.31], [8.2, 13.65, 12.32], [9.54, 11.03, 12.38], [10.83, 8.41, 12.34], [3.08, 1.5, 12.3], [6.57, 11.32, 12.33], [7.93, 8.65, 12.36], [9.25, 6.03, 12.36], [3.72, 11.47, 12.43], [4.98, 8.86, 12.4], [6.34, 6.22, 12.39], [2.1, 9.04, 12.35], [3.36, 6.51, 12.27], [4.67, 3.91, 12.4], [1.88, 4.14, 12.37], [12.14, 5.86, 12.36], [11.28, 15.11, 13.68], [6.06, 2.92, 13.62], [9.61, 12.71, 13.64], [10.9, 10.09, 13.64], [6.74, 12.94, 13.6], [8.0, 10.32, 13.58], [9.3, 7.71, 13.61], [1.57, 0.76, 13.64], [5.14, 10.53, 13.6], [6.41, 7.93, 13.6], [7.71, 5.31, 13.64], [2.26, 10.71, 13.67], [3.51, 8.13, 13.6], [4.79, 5.55, 13.61], [12.5, 12.48, 13.65], [1.91, 5.78, 13.62], [3.18, 3.15, 13.63], [12.2, 7.52, 13.62], [10.6, 5.1, 13.62], [9.08, 4.37, 14.89], [6.18, 4.59, 14.92], [9.77, 14.38, 14.89], [11.02, 11.77, 14.94], [4.56, 2.22, 14.84], [8.14, 11.96, 14.83], [9.4, 9.39, 14.86], [1.68, 2.44, 14.88], [5.24, 12.19, 14.83], [6.52, 9.59, 14.85], [7.77, 6.98, 14.84], [11.93, 4.15, 14.92], [3.64, 9.82, 14.87], [4.92, 7.19, 14.84], [12.66, 14.16, 14.92], [2.03, 7.4, 14.91], [3.31, 4.83, 14.9], [12.29, 9.16, 14.88], [10.67, 6.76, 14.87], [7.57, 3.65, 16.12], [4.67, 3.88, 16.13], [8.26, 13.67, 16.08], [9.5, 11.06, 16.15], [3.06, 1.49, 16.08], [6.64, 11.25, 16.05], [7.89, 8.65, 16.08], [12.07, 5.82, 16.12], [3.77, 11.46, 16.13], [5.02, 8.84, 16.07], [6.27, 6.25, 16.11], [12.77, 15.82, 16.16], [2.14, 9.07, 16.15], [3.4, 6.47, 16.15], [11.13, 13.45, 16.16], [12.4, 10.83, 16.17], [1.8, 4.1, 16.14], [10.79, 8.46, 16.11], [9.18, 6.04, 16.12], [10.75, 7.15, 8.81]]}, "notes_on_the_results": {"doubts": ["For H as an interstitial, at the interface: its lowest form also has Si of the clean cell over 0.7 Å from any site, as when the guest pushes an atom aside or takes its place, or the other material flexes. The relaxed hops of its routes don't pass that form, so its barriers assume equilibrium between the forms, and leaving it may take more."]}, "run_times": ["search for forms and paths on the learned potential PET-MAD (254 atoms): 16,916 s on 16 vCPUs (AMD EPYC).", "r²SCAN relaxations of forms, paths and saddles in the DFT code, 19 runs (254 atoms): 14 to 224 s each on one H100.", "force constants on the learned potential PET-MAD, from which DFT's optimiser starts, 14 runs (254 atoms): 87 to 561 s each on 8 vCPUs (AMD EPYC, AMD EPYC 9755, Intel Xeon).", "search for forms and paths on the learned potential PET-MAD, 21 runs (97 to 254 atoms): 3 to 5,062 s each on 8 vCPUs (AMD EPYC, AMD EPYC 9755, Intel Xeon).", "r²SCAN single point, with a search for lower electronic states, in the DFT code, 13 runs (253 to 254 atoms): 58 to 80 s each on one H100.", "PBEsol stresses of the perfect crystal, for its lattice, in the DFT code (6 atoms): 76 s on 16 vCPUs (AMD EPYC).", "PBEsol single point, with a search for lower electronic states, in the DFT code, 3 runs (253 to 254 atoms): 35 to 41 s each on one H100.", "RPBE stresses of the perfect crystal, for its lattice, in the DFT code (6 atoms): 59 s on 16 vCPUs (AMD EPYC).", "RPBE single point, with a search for lower electronic states, in the DFT code, 3 runs (253 to 254 atoms): 34 to 48 s each on one H100.", "r²SCAN relaxations of forms, paths and saddles in the DFT code, 7 runs (97 atoms): 69 to 1,490 s each on 8 vCPUs (AMD EPYC, Intel Xeon).", "r²SCAN single point, with a search for lower electronic states, in the DFT code, 4 runs (96 to 97 atoms): 359 to 779 s each on 8 vCPUs (AMD EPYC, Intel Xeon).", "PBEsol single point, with a search for lower electronic states, in the DFT code, 3 runs (96 to 97 atoms): 237 to 788 s each on 8 vCPUs (AMD EPYC, AMD EPYC 9755, Intel Xeon).", "RPBE single point, with a search for lower electronic states, in the DFT code, 3 runs (96 to 97 atoms): 202 to 385 s each on 8 vCPUs (AMD EPYC, Intel Xeon)."]}